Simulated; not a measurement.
{"formula": "ZnInAsTe", "space_group": "R3m", "property": "point defect", "of": {"defect": "Sn on In's site"}, "method": {"name": "r²SCAN+rVV10 supercell at one k-point, searched from several starting structures in PBEsol, corrected for its size, and set against HSE06's band edges", "program": "VASP 6.6.1, with our DFT code for the band edges and the permittivity, and pydefect 0.10.1 for the correction", "known_error": "Twenty donors' levels were 0.15 eV from measured ones on average, but the seven deeper than 0.1 eV were 0.4 off and the worst 1.4; formation energies were 0.5 eV off for Schottky and Frenkel pairs, nearly all in halides, and a like calculation of neutral oxygen vacancies was 0.8 eV off."}, "notes": ["Charges from +1 to −1 were calculated, in a supercell of 48 atoms whose images lie 11.4 Å apart. There, at one mean-value k-point, away from Γ, VASP relaxed eleven defect structures with PBEsol, and then, with r²SCAN+rVV10, the best at each charge that the defect held. A relaxation stops, often at its first step in the second functional, once it is predicted to gain under 4 meV more in the first or 8 meV in the second, and that gain is counted. One that runs out of steps may have up to 50 meV left. The size correction (after Kumagai and Oba) uses a static permittivity of 12.9.", "Only the nearest neighbours are listed, so longer bonds may be left out.", "The remaining notes are on the crystal's structure and ground state.", "Without spin–orbit coupling, a narrow gap in r²SCAN+rVV10 of a compound of Sb, Te, Hg or Tl can be too wide as well as too narrow.", "With spin–orbit coupling a gap in r²SCAN+rVV10 is usually too narrow, so it needn't be nearer the real one than the gap without."], "caution": "Some of these results are doubtful; see the notes after them.", "values": {"host_band_gap_eV": 1.01, "stable_charges": [1, 0], "transition_levels": [{"charges": "+1/0", "above_valence_band_eV": 1.01, "below_conduction_band_eV": 0.01, "kind": "shallow donor"}], "formation_energy_with_fermi_level_at_valence_band_top_eV": {"+1": -0.45, "0": 0.56}, "formation_energy_with_fermi_level_in_mid_gap_eV": 0.06, "growth_for_these_energies": {"favours_the_defect": "most", "chemical_potentials_from_elements_at_0_K_eV": {"Sn": 0.0, "In": -0.47}, "in_equilibrium_with": ["the phases into which the crystal would decompose, in its place", "solid InAs from the Materials Project", "solid ZnTe from the Materials Project", "solid SnTe from the Materials Project", "solid ZnSnAs₂ from the Materials Project"]}}, "structure": {"cell": {"a": 4.303, "c": 21.095}, "sites": [["Zn", "3a", 0, 0, 0], ["In", "3a", 0, 0, 0.4875], ["As", "3a", 0, 0, 0.1149], ["Te", "3a", 0, 0, 0.6227]], "relaxed_in": "r²SCAN+rVV10", "starting_structure": "a calculated one, made by putting other elements into a structure from the Materials Project or the Crystallography Open Database and relaxing it with the learned potential PET-OMat"}, "ground_state": {"method": "r²SCAN+rVV10", "program": "our DFT code", "energy_above_hull_meV_per_atom": 10, "magnetic_order": "none"}, "notes_on_the_results": {"notes": ["Aligned by the mean electrostatic potential, HSE06's valence-band top lies 0.20 eV below r²SCAN+rVV10's, and its conduction-band bottom 0.16 eV above r²SCAN+rVV10's, whose gap is 0.66 eV with the supercell's settings. These values leave out spin–orbit coupling, which narrows the ground state's gap by 0.19 eV. Unless it is said below, a deep level stays put while those edges move, so its depth changes by that edge's shift.", "The level (+1/0) is shallow: no deeper state of its electron was found by a search that began in PBEsol, and a hydrogen-like model with a calculated band mass of 0.079 free-electron masses binds it by under 0.01 eV.", "At a charge of +1, it has 3 As at 2.62 Å and 1 Te at 2.85 Å, where In had 3 As at 2.62 Å and 1 Te at 2.85 Å.", "These energies put the crystal 10 meV per atom above its competing phases of other formulas, which is within the functional's error, so it is taken as level with them, which narrows the chemical potentials' range or fixes them.", "With the Fermi level at the valence-band top, the formation energy is 2.57 eV at a charge of −1. By these runs that charge is never stable, and in a larger cell the defect may not keep it.", "With the Fermi level less than 0.45 eV above the valence-band top its energy is below zero, so it would form until it had pushed the Fermi level back."]}, "run_times": {"this_property": ["Our DFT code, r²SCAN single point, 2 runs (4 atoms): 5 s (108 k-points) and 6 s (392 k-points) on 4 vCPUs.", "Our DFT code, r²SCAN single point with band energies, 5 runs (4 atoms, 196 k-points): from 7 s (bands at 4 k-points) to 19 s (bands at 150 k-points) on 4 vCPUs, summing to 52 s.", "Our DFT code, HSE06 single point with band energies (4 atoms, 196 k-points, bands at 2 k-points): 53 s on 16 vCPUs (AMD EPYC).", "Our DFT code, r²SCAN DFPT Γ-point phonons, permittivity and Born charges with their ground state (4 atoms, 392 k-points, further k-points of its own for the field's response): 73 s on 16 vCPUs (AMD EPYC).", "pydefect, finite-size charge corrections, 14 runs: 2 to 3 s each on 4 vCPUs (AMD EPYC), summing to 31 s.", "Its runs, timed or not, include those on the perfect crystal, and any on an element, but not those behind its hull of competing phases."]}}